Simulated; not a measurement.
{"formula": "FePO4", "space_group": "Cmcm", "property": "surface energy and band edges", "of": {"face": "(1 1 1)", "termination": "half a plane of Fe, with O at 0.15 Å beneath it as cut"}, "method": {"name": "r²SCAN+U (U = 2.5 eV on Fe) on a slab", "program": "dft", "known_error": "Magnets with a gap are untested, and on ten faces of other crystals ionisation energies were on average 0.8 eV too low in r²SCAN and 0.4 eV off in HSE06, and up to 1.7 and 1.1 too low. No slab in those tests had a U."}, "notes": ["The slab was started in the crystal's magnetic order, and no other was tried at the face.", "The band edges are the crystal's own, and leave out the face's states in the gap.", "The moments are sizes, for each element's outermost atoms, however deep those lie. Each is within a sphere whose radius is about 0.4 of its atom's shortest bond, so a change in that bond at the face changes the value by that alone.", "The cut leaves half of one plane on each side, and a face that ends in a whole plane can have very different values.", "The cut breaks 13.8 Fe–O (1.92 to 2.10 Å) bonds per nm², for the two new faces together.", "With a U, the d or f electrons at a face may have several states, and no other was sought.", "The slab is bare and stoichiometric. A learned potential (PET-OMat) chose its cut and starting positions, from which r²SCAN+U relaxed it, with its middle held. A reconstruction may have been missed.", "The remaining notes are on the crystal's structure and ground state.", "In our tests on oxides, the gap in r²SCAN with a U missed measured ones by 0.5 eV on average, and was about as often too wide as too narrow.", "r²SCAN+U can choose the wrong magnetic order, or give one to a crystal that really has none."], "caution": "Some of these results are doubtful; see the notes after them.", "values": {"surface_energy_J_per_m2": 0.89, "ionisation_energy_eV": 8.69, "electron_affinity_eV": 6.37, "gap_at_face_eV": 1.23, "filled_surface_states_above_valence_top_eV": 1.09, "tensile_surface_stress_averaged_over_directions_N_per_m": -0.9, "outer_atoms_move_out_from_slab_middle_A": {"Fe": -0.85}, "moment_within_spheres_of_topmost_atoms_μB": {"Fe": 3.83}, "their_moment_within_spheres_in_the_crystal_μB": {"Fe": 3.98}}, "structure": {"cell": {"a": 5.233, "b": 7.805, "c": 6.363}, "sites": [["Fe", "4a", 0, 0, 0], ["P", "4c", 0, 0.3491, 0.25], ["O", "8f", 0, 0.2423, 0.0511], ["O", "8g", 0.2432, 0.4659, 0.25]], "relaxed_in": "r²SCAN+U (U = 2.5 eV on Fe)", "starting_structure": "a calculated one from the Materials Project", "slab": {"atoms": 120, "thickness_A": 17.9, "surface_cell": {"a": 7.91, "b": 9.4, "gamma": 103.0}}}, "ground_state": {"method": "r²SCAN+U", "program": "dft", "energy_above_hull_meV_per_atom": 0, "magnetic_order": "antiferromagnetic"}, "notes_on_the_results": {"notes": ["Relaxing moves Fe atoms by up to 1.1 Å, so the values are of a face that has rearranged, and may no longer end as it was cut.", "A calculation of the band edges in HSE06 failed.", "The remaining notes are on the crystal's structure and ground state.", "In rougher runs, whose k-points may differ, another magnetic order lies only 2.6 meV per Fe above the one that is given, and has a gap in r²SCAN+U that is about 0.3 eV narrower."]}, "run_times": {"this_property": ["The learned potential PET-OMat, first guess at the structure, which DFT may not use (12 atoms): 10 s on 4 vCPUs (AMD EPYC).", "The learned potential PET-OMat, screening and relaxations of candidate slabs, 3 runs (at most 96 atoms): from 82 s (1 face) to 5.0 min (13 faces) on 16 vCPUs, summing to 10 min.", "r²SCAN+U relaxation in a fixed cell, 6 runs (spin-polarised, cell with vacuum): from 64 s (60 atoms, 8 k-points, 7 steps) to 2.3 min (120 atoms, 6 k-points, 6 steps) on 16 vCPUs (AMD EPYC), summing to 9.0 min.", "r²SCAN+U single point, 9 runs (spin-polarised): from 13 s (24 atoms, 63 k-points) to 98 s (120 atoms, 9 k-points, cell with vacuum) on 16 vCPUs (AMD EPYC), summing to 7.1 min.", "r²SCAN+U single point, 3 runs (spin-polarised): from 26 s (12 atoms, 100 k-points) to 58 s (36 atoms, 6 k-points, cell with vacuum) on 4 vCPUs (AMD EPYC), summing to 1.9 min.", "r²SCAN+U single point with band energies, 3 runs (spin-polarised, cell with vacuum): from 99 s (60 atoms, 16 k-points, bands at 22 k-points) to 3.7 min (120 atoms, 9 k-points, bands at 17 k-points) on 16 vCPUs (AMD EPYC), summing to 7.2 min.", "r²SCAN+U single point with band energies (12 atoms, 64 k-points, bands at 1 k-point, spin-polarised): 14 s on 4 vCPUs (AMD EPYC).", "HSE06 single point (12 atoms, 64 k-points, spin-polarised): 24 s on 16 vCPUs (AMD EPYC).", "HSE06 single point, 2 runs (6 k-points, spin-polarised, cell with vacuum): 20 min (36 atoms) and 49 min (60 atoms) on 16 vCPUs (AMD EPYC).", "HSE06 single point, unfinished (72 atoms, 4 k-points, spin-polarised, cell with vacuum): 5.0 h on 16 vCPUs (AMD EPYC).", "Together these used 107 vCPU-hours.", "These runs were for 3 cuts of its faces together."]}}